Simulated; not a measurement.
{"formula": "Li3Sr2US6", "space_group": "C2/m", "property": "refractive index and optical absorption", "method": {"name": "r²SCAN by independent particles, moved to HSE06's gap, without excitons, local fields, phonons or spin–orbit coupling", "program": "dft", "known_error": "We have no test on magnets, and in our tests on 54 other crystals with direct gaps over 1.2 eV, it missed the refractive index measured below the gap by 3% on average."}, "notes": ["In a magnet one shift for all transitions is crude, and those within an ion's own shell, which colour many such crystals, are missing. With uranium, spin–orbit coupling could lower the edge by anything from almost nothing to about 1.2 eV, and no value from this spectrum is corrected for that. If p, d or f levels of uranium form a band edge, spin–orbit coupling mixes them, which can brighten a weak or forbidden transition, though not one that parity forbids, and can shrink the spread between polarisations. r²SCAN misplaces the f levels of uranium, so the transitions from or to them are unreliable.", "Spin–orbit coupling, which is left out, splits a partly filled f shell, and may change the gap and this spectrum markedly.", "The onsets share the error of HSE06's gap. We have no test on such magnets, and in our tests on four magnetic dioxides of actinides HSE06 missed the measured gap by 0.3 eV on average.", "The remaining notes are on the crystal's structure and ground state.", "A partly filled 5f shell has several states in r²SCAN, and a calculation can end in one that is up to 0.1 eV per atom above the lowest, with another gap and another ranking of the magnetic orders.", "The ground state's moments on uranium are the spins alone, without the orbital moments that spin–orbit coupling brings. The real moments on uranium, and their order, may be quite different, or they may vanish.", "r²SCAN puts the filled 5f levels of uranium too high and the empty ones too low, so the real gap may be much wider than r²SCAN's.", "With spin–orbit coupling a gap in r²SCAN is usually too narrow, so it needn't be nearer the real one than the gap without.", "r²SCAN can choose the wrong magnetic order, or give one to a crystal that really has none."], "caution": "Some of these results are doubtful; see the notes after them.", "values": {"refractive_index_at_long_wavelengths": 2.16, "electronic_permittivity": 4.66, "refractive_index_at_589_nm": 2.26, "refractive_index_at_589_nm_by_polarisation": {"nearly perpendicular to the ab plane": 2.25, "at 8° from a": 2.26, "along b": 2.27}, "birefringence_at_long_wavelengths": 0.022, "birefringence_at_589_nm": 0.019, "abbe_number": 15, "onset_of_direct_absorption_at_1_per_μm_eV": 3.51, "onset_above_band_gap_eV": 0.63, "onset_of_direct_absorption_at_10_per_μm_eV": 3.74, "direct_absorption_at_589_nm_per_μm": 0, "efficiency_of_an_ideal_solar_cell_0.5_μm_thick_by_direct_absorption_percent": 2.2}, "structure": {"cell": {"a": 7.02, "b": 12.713, "c": 6.521, "beta": 108.83}, "sites": [["Li", "2a", 0, 0, 0], ["Li", "4g", 0, 0.3768, 0], ["Sr", "4h", 0, 0.1717, 0.5], ["U", "2d", 0, 0.5, 0.5], ["S", "4i", 0.2623, 0, 0.7418], ["S", "8j", 0.2222, 0.3542, 0.7543]], "relaxed_in": "r²SCAN", "starting_structure": "a calculated one from the Alexandria database"}, "ground_state": {"method": "r²SCAN", "program": "dft", "energy_above_hull_meV_per_atom": 16, "magnetic_order": "antiferromagnetic"}, "notes_on_the_results": {"notes": ["Every transition is moved up by 1.34 eV, which makes the least direct gap 2.88 eV, as in HSE06. That is also its band gap.", "The transition across r²SCAN's least direct gap is forbidden or nearly so: its Kane energy 2|p|²/m is under 0.01 eV. The first transition at that point whose mean Kane energy is 1 eV or more lies 2.76 eV higher.", "Direct absorption that is under 1 per μm, but can still matter in a thick piece, begins at the least direct gap of 2.88 eV.", "Some polarisation reaches 1 per μm at 2.96 eV, but from 2.98 to 3.44 eV none does, and only at 3.58 eV do they all. The first polarisation lies along b and the last nearly perpendicular to the bc plane, 90° apart. In between, the strongest absorption falls back to 0.02 per μm, at 3.14 eV.", "Up to 10 eV, the mean ε₂, smoothed by 0.1 eV, has peaks of 3.7 at 4.1 eV, 4.8 at 6.7 eV and 6.3 at 9.7 eV.", "Sunlight (AM1.5G) offers 2.6 mA/cm² above the band gap of 2.88 eV, of which a film 500 nm thick on a mirror, with no reflection at its front, absorbs 1.0. With only the radiative loss of a perfect absorber with that gap, a film's efficiency would be 2.2%.", "A weaker band lies below the main absorption, and the onset at 1 per μm may be either's."]}, "run_times": {"this_property": ["HSE06 single point with band energies, 2 runs (24 atoms, 12 k-points, bands at 4 k-points, spin-polarised): 8.6 to 10 min each on 16 vCPUs (Intel Xeon).", "PBEsol+U single point, 2 runs (24 atoms, 9 k-points, spin-polarised): 18 to 32 s each on 4 vCPUs (Intel Xeon).", "PBEsol+U search for the lowest filling of the orbitals (24 atoms, 9 k-points, spin-polarised, light settings): 29 s on 4 vCPUs (Intel Xeon).", "r²SCAN single point with independent-particle optics, 2 runs (24 atoms, 80 k-points, spin-polarised): 89 s (1 k-point for the optics, 85 empty bands) and 30 min (146 empty bands, k·p interpolation between the k-points) on 16 vCPUs (Intel Xeon).", "Together these used 13 vCPU-hours."]}}